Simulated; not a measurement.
{"formula": "Ti2Fe2CoIrGa2", "space_group": "P-4m2", "property": "relaxed structure and formation energy", "method": {"name": "r²SCAN", "program": "dft", "known_error": "On magnetic metals in our tests, it missed measured formation enthalpies by 0.08 eV per atom and volumes by 2% on average. Its competing phases and elements may have used any of our builds. Put on one zero, their energies agreed within 0.13 meV per atom in nine of ten, but about one magnetic run in fifty ended in another state."}, "notes": ["A learned potential took the relaxation's first steps, and DFT finished it. No distortion of lower symmetry was looked for, except any that an order of spins or orbitals brings, so the crystal may be unstable against one.", "The values with spin–orbit coupling rest on a further run, with no atom moved and the spins started along c. All the others leave it out.", "The hull is built from a list of measured and predicted phases of these elements, in the same method. Most of those were relaxed by a learned potential and then loosely by DFT, which in a few left the potential's cell as it was.", "In our tests the cohesive energies of 22 transition metals missed by 0.4 eV per atom on average, and a compound carries its elements' errors in proportion.", "A label such as Fe1 counts that element's sites, in the structure's order.", "Our list of phases has no other structure of this formula, so none was compared.", "r²SCAN puts the magnetic metals Cr, Fe and Co too low in energy beside many of their compounds, so one that has been made can seem unstable, most of all where that element is among its competing phases. In our tests, the formation energies of CoSb, Co₂P, Zr₂Co, HfCo₂, FeGe, FeSi and Cr₃Si lay about 0.1 to 0.2 eV per atom above measured ones, but those of Pt's alloys with Cr or Fe (CrPt₃, FePt, FePt₃ and Fe₃Pt) lay about as far below."], "caution": "Some of these results are doubtful; see the notes after them.", "values": {"formation_energy_eV_per_atom": -0.468, "energy_above_hull_meV_per_atom": 60, "cohesive_energy_eV_per_atom": 5.0, "band_gap_eV": 0.0, "states_at_fermi_level_per_eV_per_atom": 0.06, "unenhanced_sommerfeld_coefficient_mJ_per_K2_per_mol_of_atoms": 0.14, "density_g_per_cm3": 9.85, "volume_Å3_per_atom": 12.61, "magnetic_order": "antiferromagnetic", "kind_of_order_is_decided_in_this_method": true, "net_moment_μB_per_formula_unit": 0.0, "formation_energy_with_spin_orbit_eV_per_atom": -0.466, "band_gap_with_spin_orbit_eV": 0.0, "states_at_fermi_level_with_spin_orbit_per_eV_per_atom": 0.06, "dimensions_of_bonding": 3, "is_polar": false, "nearest_neighbours_Å": {"Co–Ga": 2.51, "Fe–Ga": 2.51, "Ti–Fe": 2.52, "Ti–Ir": 2.56}, "neighbours": {"Ti": "4 Fe (2 at 2.52 and 2 at 2.56 Å), 2 Co at 2.52 Å, 2 Ir at 2.56 Å and 6 Ga (1 at 2.84, 4 at 2.93 and 1 at 3.03 Å)", "Fe1": "4 Ga at 2.51 Å, 4 Ti at 2.52 Å, 4 Co at 2.93 Å and 2 Ir at 2.94 Å", "Fe2": "4 Ti at 2.56 Å, 4 Ga at 2.57 Å, 4 Ir at 2.93 Å and 2 Co at 2.94 Å", "Co": "4 Ga at 2.51 Å, 4 Ti at 2.52 Å and 6 Fe (4 at 2.93 and 2 at 2.94 Å)", "Ir": "4 Ti at 2.56 Å, 4 Ga at 2.57 Å and 6 Fe (4 at 2.93 and 2 at 2.94 Å)", "Ga": "4 Fe (2 at 2.51 and 2 at 2.57 Å), 2 Co at 2.51 Å, 2 Ir at 2.57 Å and 6 Ti (1 at 2.84, 4 at 2.93 and 1 at 3.03 Å)"}, "lowest_mixture_of_other_formulas": [{"formula": "TiIrGa", "space_group": "P-62m", "share_of_atoms": 0.375, "formation_energy_eV_per_atom": -0.865, "structure_is_from": "Alexandria"}, {"formula": "Co2TiGa", "space_group": "Fm-3m", "share_of_atoms": 0.219, "formation_energy_eV_per_atom": -0.509, "structure_is_from": "the Materials Project"}, {"formula": "Ti2Fe3Ga", "space_group": "P6_3/mmc", "share_of_atoms": 0.211, "formation_energy_eV_per_atom": -0.316, "structure_is_by_analogy": true}, {"formula": "Fe3Ga", "space_group": "Pm-3m", "share_of_atoms": 0.141, "formation_energy_eV_per_atom": -0.126, "structure_is_from": "the Materials Project"}, {"formula": "Fe5Co2", "space_group": "R-3m", "share_of_atoms": 0.055, "formation_energy_eV_per_atom": -0.146, "structure_is_from": "Alexandria"}], "energy_above_that_mixture_meV_per_atom": 60}, "structure": {"cell": {"a": 4.144, "c": 5.874}, "sites": [["Ti", "2g", 0, 0.5, 0.2433], ["Fe", "1a", 0, 0, 0], ["Fe", "1c", 0.5, 0.5, 0.5], ["Co", "1b", 0.5, 0.5, 0], ["Ir", "1d", 0, 0, 0.5], ["Ga", "2g", 0, 0.5, 0.7595]], "relaxed_in": "r²SCAN", "before_relaxation": {"source": "a calculated one from the Open Quantum Materials Database", "space_group": "P-4m2", "cell": {"a": 4.164, "c": 5.897}, "sites": [["Ti", "2g", 0, 0.5, 0.2421], ["Fe", "1a", 0, 0, 0], ["Fe", "1c", 0.5, 0.5, 0.5], ["Co", "1b", 0.5, 0.5, 0], ["Ir", "1d", 0, 0, 0.5], ["Ga", "2g", 0, 0.5, 0.7582]]}}, "notes_on_the_results": {"notes": ["The states at the Fermi level are averaged over about 0.1 eV. Its bands overlap so little that this average may be what gives it most of them, so they and the Sommerfeld coefficient are only rough.", "The formation energy is relative to ω-Ti (lower in r²SCAN than its usual form), ferromagnetic bcc Fe, ferromagnetic fcc Co (lower in r²SCAN than its usual form), fcc Ir and α-Ga.", "DFT often gives a metal weak moments that the real one lacks, so this one's may not be real.", "It has no gap, as the valence and conduction bands overlap, by at least 0.12 eV.", "With spin–orbit coupling it has no gap, as the valence and conduction bands overlap by at least 0.10 eV. Without it there is none, as they overlap by at least 0.12 eV. The two overlaps come from different k-points, so a change in them needn't all be the coupling's."]}, "run_times": {"relaxation_and_ground_state": ["The learned potential PET-OMat, first guess at the structure, which DFT may not use (8 atoms): 15 s on 4 vCPUs (Intel Xeon).", "r²SCAN single point, 5 runs (8 atoms, spin-polarised): from 58 s (392 k-points, light settings) to 2.8 min (96 k-points) on 4 vCPUs (AMD EPYC), summing to 7.4 min.", "r²SCAN single point, 2 runs (spin-polarised): 1.9 min (16 atoms, 245 k-points, light settings) and 3.1 min (8 atoms, 864 k-points) on 16 vCPUs (AMD EPYC).", "r²SCAN relaxation, 6 runs (8 atoms, spin-polarised): from 21 s (392 k-points, 6 steps) to 62 s (864 k-points, 13 steps) on 16 vCPUs (AMD EPYC), summing to 3.3 min.", "r²SCAN single point, 8 runs (8 atoms): from 12 s (490 k-points, light settings) to 68 s (864 k-points, spin-polarised) on 4 vCPUs (AMD EPYC), summing to 4.5 min.", "r²SCAN single point, 9 runs (16 atoms, spin-polarised): from 28 s to 49 s (both of those: 250 k-points, light settings) on 16 vCPUs (AMD EPYC), summing to 5.7 min.", "r²SCAN single point, with its SCF unconverged (8 atoms, 864 k-points, spin-polarised): 8.9 min on 4 vCPUs (AMD EPYC).", "r²SCAN single point with band energies, 5 runs (16 atoms, 432 k-points, spin-polarised): from 57 s (bands at 6 k-points) to 2.2 min (bands at 307 k-points) on 16 vCPUs (AMD EPYC), summing to 7.8 min.", "r²SCAN single point with density of states (16 atoms, 96 k-points, 768-point k-mesh for the density of states, spin-polarised): 42 s on 16 vCPUs (AMD EPYC).", "r²SCAN+SOC single point with density of states (16 atoms, 96 k-points, 768-point k-mesh for the density of states): 1.7 min on 16 vCPUs (AMD EPYC).", "r²SCAN+SOC single point with band energies (16 atoms, 96 k-points, bands at 12 k-points): 60 s on 16 vCPUs (AMD EPYC).", "Together these used 8.1 vCPU-hours."]}}